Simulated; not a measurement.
{"formula": "WFePt4", "space_group": "P4/mmm", "property": "electric field gradients and quadrupole couplings", "method": {"name": "r²SCAN", "program": "dft", "known_error": "These runs use the DFT code's usual PAW data, as the ground state did."}, "notes": ["The gradients are for atoms at rest. Vzz is the tensor's principal value of largest size. A site's number counts its element's sites in the structure's order.", "Spin–orbit coupling is left out, which can move the gradients at and beside W and Pt. In our tests it moved some heavy elements' by next to nothing, and Bi's in Bi₂Se₃ by over half.", "The gradients are those of the magnetic state, whose order, uneven filling of the orbitals or slight distortion can give a site a gradient or an asymmetry that the structure's symmetry forbids. Where it makes a site's atoms differ, the largest is given.", "The remaining notes are on the crystal's structure and ground state.", "r²SCAN puts the magnetic metals Cr, Fe and Co too low in energy beside many of their compounds, so one that has been made can seem unstable, most of all where that element is among its competing phases.", "r²SCAN can give a metal moments that are too large, or that the real one lacks, and can choose the wrong order."], "caution": "Some of these results are doubtful; see the notes after them.", "values": {"sites": {"W": {"Vzz_1e21_V_per_m2": 2.1, "asymmetry": 0.0}, "Fe": {"Vzz_1e21_V_per_m2": 1.86, "asymmetry": 0.0}, "Pt1": {"Vzz_1e21_V_per_m2": 12.3, "asymmetry": 0.0, "Vzz_axis": "along c"}, "Pt2": {"Vzz_1e21_V_per_m2": -1.23, "asymmetry": 0.0, "Vzz_axis": "along c"}}}, "structure": {"cell": {"a": 2.758, "c": 11.71}, "sites": [["W", "1a", 0, 0, 0], ["Fe", "1d", 0.5, 0.5, 0.5], ["Pt", "2g", 0, 0, 0.3469], ["Pt", "2h", 0.5, 0.5, 0.1641]], "relaxed_in": "r²SCAN", "starting_structure": "a calculated one from the Alexandria database"}, "ground_state": {"method": "r²SCAN", "program": "dft", "energy_above_hull_meV_per_atom": 24, "magnetic_order": "antiferromagnetic"}, "notes_on_the_results": {"notes": ["By Löwdin's projections in the DFT code, Pt1's d orbitals hold 9.04 electrons, and dxy + dx²−y² − (dxz + dyz)/2 − dz² is −0.04, with z along the axis of Vzz; Pt2's d orbitals hold 8.89 electrons, and dxy + dx²−y² − (dxz + dyz)/2 − dz² is +0.01, with z along the axis of Vzz. These counts move charge from anions to cations, so they compare only between sites with like neighbours, and to about 0.03 electron. A positive imbalance makes Vzz more positive, but uneven p orbitals, which aren't counted, often outweigh it.", "The gradient at Pt1 and Pt2 is what is left of large parts that cancel.", "At W and Fe, a coarser mesh of k-points may change the gradient by up to a quarter, or by 0.04 × 10²¹ V/m² where it is small.", "We haven't compared a gradient at W, Pt1 and Pt2 with measurement, so the known error doesn't cover it."]}, "run_times": {"this_property": ["r²SCAN single point with electric field gradients, 3 runs (12 atoms, 1,024 k-points, spin-polarised): 68 s to 2.2 min each on 16 vCPUs (Intel Xeon), summing to 4.5 min.", "r²SCAN search for the lowest filling of the orbitals with electric field gradients (12 atoms, 1,024 k-points, spin-polarised): 3.4 min on 16 vCPUs (Intel Xeon).", "r²SCAN single point with electric field gradients on a coarser k-mesh as a check, 3 runs (12 atoms, 676 k-points, spin-polarised): 3.2 to 4.1 min each on 4 vCPUs (Intel Xeon), summing to 11 min.", "r²SCAN search for the lowest filling of the orbitals with electric field gradients on a coarser k-mesh as a check (12 atoms, 676 k-points, spin-polarised): 4.3 min on 4 vCPUs (Intel Xeon).", "r²SCAN single point (12 atoms, 648 k-points, spin-polarised): 35 s on 16 vCPUs (AMD EPYC).", "Together these used 3.3 vCPU-hours."]}}